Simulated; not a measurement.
{"formula": "Ba2HfO4", "space_group": "I4/mmm", "property": "point defect", "of": {"defect": "Mn on Hf's site"}, "method": {"name": "HSE06 supercell at one k-point, with the atoms held where r²SCAN left them after a search in PBEsol, and corrected for its size", "program": "VASP 6.6.1, with our DFT code for the band gap and the permittivities, and pydefect 0.10.1 for the correction", "known_error": "Twelve levels of V to Ni in five semiconductors, none an oxide or halide, lay 0.2 eV too near the valence band on average and up to 0.75."}, "notes": ["Charges from +3 to −3 were calculated, in a supercell of 63 atoms whose images lie 11.1 Å apart. There, at one mean-value k-point, away from Γ, VASP relaxed 37 defect structures with PBEsol, and then, with r²SCAN, the best at each charge that the defect held. A relaxation stops, often at its first step in the second functional, once it is predicted to gain under 4 meV more in the first or 8 meV in the second, and that gain is counted. One that runs out of steps may have up to 50 meV left. The size correction (after Kumagai and Oba) uses a static permittivity of 19 to 34 by axis.", "VASP then ran HSE06 on six of the defect's structures and on the perfect cell, with the atoms held. Those are the states that were stable in r²SCAN or might become so, and the hybrid hasn't tested any other charge. The valence-band top is the perfect cell's highest level, moved by r²SCAN's step from its k-point to the true top, and the gap of 4.9 eV is HSE06's by our DFT code. These values leave out spin–orbit coupling, which hardly changes the ground state's gap.", "Only the nearest neighbours are listed, so longer bonds may be left out.", "The remaining notes are on the crystal's structure and ground state.", "The gap in r²SCAN is typically 20 to 30% too narrow, by our tests."], "caution": "Some of these results are doubtful; see the notes after them.", "structure": {"cell": {"a": 4.166, "c": 13.482}, "sites": [["Ba", "4e", 0, 0, 0.3524], ["Hf", "2a", 0, 0, 0], ["O", "4c", 0, 0.5, 0], ["O", "4e", 0, 0, 0.1561]], "relaxed_in": "r²SCAN", "starting_structure": "a calculated one from the Materials Project"}, "values": {"host_band_gap_eV": 4.85, "stable_charges": [1, 0, -1, -2], "transition_levels": [{"charges": "+1/0", "above_valence_band_eV": 0.2, "below_conduction_band_eV": 4.65}, {"charges": "0/-1", "above_valence_band_eV": 2.04, "below_conduction_band_eV": 2.82}, {"charges": "-1/-2", "above_valence_band_eV": 3.17, "below_conduction_band_eV": 1.68}]}, "ground_state": {"method": "r²SCAN", "program": "our DFT code", "energy_above_hull_meV_per_atom": 0, "magnetic_order": "none"}, "notes_on_the_results": {"notes": ["As the Fermi level rises through the gap, the defect's charge goes from +1 to 0, then −1, then −2. (+1/0) lies 0.20 eV above the valence-band top and 4.65 eV below the conduction-band bottom. (0/−1) lies 2.04 eV above the valence-band top and 2.82 eV below the conduction-band bottom. (−1/−2) lies 3.17 eV above the valence-band top and 1.68 eV below the conduction-band bottom.", "Counting from the valence-band top, the study from r²SCAN's energies, in the same gap, has (+3/0) at 0.23 eV; (0/−1) at 2.66 eV; (−1/−2) at 3.56 eV. Not all of that study's levels are settled.", "At a charge of +1, with four unpaired electrons and 73% of the atoms' spin on one Mn, it has 6 O at 1.93 to 2.00 Å, where Hf had 6 O at 2.09 Å. At a charge of 0, with three unpaired electrons and 95% of the atoms' spin on one Mn, it has 6 O at 1.94 to 2.00 Å, where Hf had 6 O at 2.09 Å. At a charge of −1, with four unpaired electrons and 95% of the atoms' spin on one Mn, it has 6 O at 1.96 to 2.13 Å, where Hf had 6 O at 2.09 Å. At a charge of −2, with five unpaired electrons and 95% of the atoms' spin on one Mn, it has 6 O at 2.14 to 2.26 Å, where Hf had 6 O at 2.09 Å.", "In HSE06 some of the charge is in a band at a charge of +2, so that state is left out.", "Where Mn has a partly filled d or f shell, its levels are less sure, since its structures and spins are r²SCAN's, and a hybrid too can misplace such a shell. Not every starting structure settled in the search for a distortion that traps an electron at a charge of +3, so a lower state at a charge of +2 may have been missed.", "These further numbers aren't settled. A state at a charge of +2 isn't counted, since some of the charge is in a band. If it is counted, then by HSE06's own states, at +3, +2, +1, 0, −1 and −2, (+2/+1) lies 0.13 eV above the valence-band top. The energy of so spread a hole depends on the cell. At its one k-point, the perfect crystal's highest filled level lies 0.06 eV below the valence-band top, and the hole gains up to 0.12 eV by exchange with itself.", "In the study in r²SCAN, the last hole at a charge of +1 is bound hardly more deeply, if at all, than one that traps itself in the perfect crystal, which gains 0.45 eV with its self-interaction avoided. So it may belong or pass to the host, and that charge may not be stable. HSE06 often makes so wide a gap too narrow, by a few tenths of an eV or, in the widest, by over 2 eV, so levels may lie further from one edge or both than is given, and one just inside the true gap may be missed."]}, "run_times": {"this_property": ["Our DFT code, r²SCAN single point (7 atoms, 72 k-points): 5 s on 4 vCPUs (AMD EPYC).", "Our DFT code, HSE06 single point with band energies (7 atoms, 75 k-points, bands at 6 k-points): 46 s on 16 vCPUs (AMD EPYC).", "Our DFT code, r²SCAN single point with band energies (7 atoms, 147 k-points, bands at 4 k-points): 6 s on 4 vCPUs (AMD EPYC).", "Our DFT code, r²SCAN DFPT Γ-point phonons, permittivity and Born charges with their ground state (7 atoms, 72 k-points, further k-points of its own for the field's response): 35 s on 4 vCPUs (AMD EPYC).", "pydefect, finite-size charge corrections, 48 runs: 2 to 4 s each on 4 vCPUs, summing to 2.1 min.", "Its runs, timed or not, include those on the perfect crystal, and the semilocal search for the defect's structures."]}}